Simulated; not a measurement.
{"formula": "Ca4C3S", "space_group": "P-1", "property": "plasma frequency and Fermi velocity", "method": {"name": "r²SCAN", "program": "The DFT code and BoltzTraP2 26.3.1", "known_error": "In our tests on 28 metals, its plasma frequencies missed the measured ones by 13% in the median and were mostly too high, most of all in the magnets Fe and FeSn, at 1.7 and 2.6 times the measured."}, "notes": ["BoltzTraP2 interpolated the bands from 7801 irreducible k-points. The sums over the Fermi surface are at 300 K, without spin–orbit coupling. The plasma frequency is Drude's, unscreened. All electrons are taken to have one mean free path λ, which isn't calculated. Correlations that make electrons heavier are left out.", "These are the figures of the magnetic order that is given, and can change much with that order.", "The remaining notes are on the crystal's structure and ground state.", "r²SCAN can give a metal moments that are too large, or that the real one lacks, and can choose the wrong order."], "caution": "Some of these results are doubtful; see the notes after them.", "structure": {"cell": {"a": 3.893, "b": 6.047, "c": 7.232, "alpha": 76.49, "beta": 77, "gamma": 84.85}, "sites": [["Ca", "2i", 0.1961, 0.3455, 0.176], ["Ca", "2i", 0.4159, 0.1893, 0.701], ["C", "1a", 0, 0, 0], ["C", "2i", 0.1713, 0.7965, 0.0215], ["S", "1b", 0, 0, 0.5]], "relaxed_in": "r²SCAN", "starting_structure": "a calculated one from the Open Quantum Materials Database"}, "values": {"plasma_frequency_eV": 0.31, "rms_fermi_velocity_1e5_m_per_s": 2.22, "resistivity_times_mean_free_path_1e-16_ohm_m2": null, "lowest_plasma_frequency_eV": 0.11, "highest_plasma_frequency_eV": 0.48, "resistivity_times_mean_free_path_along_best_axis_1e-16_ohm_m2": 615, "resistivity_times_mean_free_path_along_worst_axis_1e-16_ohm_m2": null}, "ground_state": {"method": "r²SCAN", "program": "dft", "energy_above_hull_meV_per_atom": 112, "magnetic_order": "antiferromagnetic"}, "notes_on_the_results": {"notes": ["The plasma frequency is 0.48 eV at 14° from a, 0.23 at 21° from the normal to the ac plane and 0.11 at 21° from c, with a root mean square of 0.31. On their own k-mesh, these sums have 0.015 states per eV and atom at the Fermi level.", "The resistivity times λ is 615 × 10⁻¹⁶ Ω m² at 15° from a, 1700 at 23° from the normal to the ac plane and 5900 at 20° from [1−1−1], with a harmonic mean of 1300. A product of over 999 isn't given as a value, since it is only rough, and the k-mesh's noise can make it far too low.", "A plasma frequency under 0.2 eV may be mostly the k-mesh's noise.", "In this method it has few carriers, whose number rests on a slight overlap of the bands, so these figures are only rough.", "The remaining notes are on the crystal's structure and ground state.", "Each spin is spread over several atoms or lies between them. The spin density's absolute value adds up to 1.20 μB per formula unit, and the moments within atomic spheres, without their signs, to 0.18. The state that counts as parallel spins has a net moment of 0.50 μB per formula unit, though part of that state's own spin density is opposed, so that its absolute value adds up to 0.79."]}, "run_times": {"this_property": ["r²SCAN single point with band energies, 18 runs (16 atoms, 312 k-points, spin-polarised): from 75 s (bands at 901 k-points) to 7.2 min (bands at 127 k-points) on 16 vCPUs, summing to 65 min.", "BoltzTraP2, band interpolation and Boltzmann transport, 4 runs (16 atoms, 8 bands): from 3 s (127 irreducible k-points) to 64 s (2,702 irreducible k-points) on 4 vCPUs (AMD EPYC), summing to 81 s.", "BoltzTraP2, band interpolation and Boltzmann transport (16 atoms, 8 bands, 7,801 irreducible k-points): 2.5 min on 32 vCPUs (AMD EPYC).", "Together these used 19 vCPU-hours."]}}